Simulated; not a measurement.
{"material": "amorphous La₈₅Ta₉Hf₆ oxide", "family": "amorphous high-κ oxides", "design": {"base": "La", "second": "Hf", "second_percent": 6, "third": "Ta", "third_percent": 9, "fourth": null, "fourth_percent": 0, "nitrogen": 0}, "nominal_atomic_percent": {"Hf": 2.29, "La": 32.44, "O": 61.83, "Ta": 3.44}, "method": "The learned potential PET-MAD-S 1.6 cooled 6 melts of about 100 atoms (starting temperature 3500 to 4200 K) at 79 to 730 K/ps, with its pressure corrected to DFT's, to 45% of their starting temperature, and then to 300 K in a few ps. r²SCAN+rVV10 then relaxed each glass's atoms and volume at 0 K. Springs kept the hot anions from pairing. So fast a quench leaves more disorder than a real glass has, and the composition may really crystallise or unmix. VASP then calculated the cells in r²SCAN+rVV10 at one k-point, without spin. A cell counts as relaxed if no force is over 0.15 eV/Å. A learned potential proposes how the ions follow a strain or a field, and directions in which it slides are pinned. That can leave one cell's modulus a fifth too high. The moduli are Voigt's averages, an upper bound. Neighbours are counted within 1.32 times the cation's usual distance to its three nearest anions, and their means are over the cations. The mean bond length averages each kind of bond's median. The formation energy is from the elements' crystals and molecules, whose runs had their own cutoff and k-meshes, with no correction. The electrons' responses are plain r²SCAN's. The spectrum is of independent electrons on a finer mesh, with the empty bands raised by HSE06's shift. Tauc's line is fitted where α is 30,000 to 200,000 per cm, and no gap is given where it ends well below the cells' lowest transitions. The index is at 633 nm, from ε∞ in a finite field, with that spectrum's dispersion.", "check_against_measurements": {"summary": "Against measurements on dense films and bulk glasses of oxides and oxynitrides, this method's mean error, and its root-mean-square error in a change, were: density 1% low and 5% (45 cases); Young's modulus 18% low and 21% (29 cases); index 1% high and 3% (34 cases); dielectric constant κ 3% low and 37% (76 cases); Tauc gap 13% low and 23% (31 cases, and 1 with no value). Over amorphous materials of all sorts, they were 1% high and 2% for 50 bond lengths, and 1% high and 13% for 53 coordination numbers. No formation energy or thermal conductivity was compared.", "properties": {"density": {"bar": "met", "least_change_taken_as_resolved": "12%"}, "Young's modulus": {"bar": "missed, with an error in a change of 21% (23% among films), against a bar of 11% and 64% for predicting no change", "least_change_taken_as_resolved": "26%"}, "refractive index": {"bar": "missed, with an error in a change of 4.1% among films, against a bar of 3.5% and 19% for predicting no change", "least_change_taken_as_resolved": "7%"}, "dielectric constant κ": {"bar": "missed, with an error in a change of 37% (45% among films), against a bar of 15% and 90% for predicting no change", "least_change_taken_as_resolved": "57%"}, "Tauc gap": {"bar": "missed, with an error in a change of 23%, against a bar of 9% and 39% for predicting no change", "least_change_taken_as_resolved": "26%"}, "mean bond length": {"bar": "missed, with an error in a change of 2.7% among films, against a bar of 2% and 22% for predicting no change", "least_change_taken_as_resolved": "4%"}, "mean coordination number": {"bar": "missed, with an error in a change of 13% (15% among films), against a bar of 10% and 69% for predicting no change", "least_change_taken_as_resolved": "17%"}}}, "known_limit": "In the comparison with measurements, five of nine films with much La or Zr had a calculated κ of 1.6 to 1.8 times the measured one, though two of LaLuO₃ had a third too little. So a rise in κ that comes from adding either may not be real.", "density_g_per_cm3": {"mean": 6.554, "standard_error": 0.073, "cells": 6}, "youngs_modulus_gpa": {"mean": 81.831, "standard_error": 4.047, "cells": 6}, "refractive_index": {"mean": 2.08, "standard_error": 0.016, "cells": 4}, "static_dielectric_constant": {"mean": 25.312, "standard_error": 1.831, "cells": 4}, "tauc_gap_ev": {"mean": 4.984, "standard_error": 0.055, "cells": 4}, "mean_coordination": {"mean": 6.413, "standard_error": 0.091, "cells": 6}, "mean_bond_length_angstrom": {"mean": 2.405, "standard_error": 0.007, "cells": 6}, "formation_energy_ev_per_atom": {"mean": -3.638, "standard_error": 0.007, "cells": 6}, "reuss_lower_bound_on_youngs_modulus_gpa": 73.488, "neighbours": {"Hf": {"O": {"number": 5.929, "median_distance_angstrom": 2.096}}, "La": {"O": {"number": 6.544, "median_distance_angstrom": 2.463}}, "O": {"Hf": {"number": 0.223, "median_distance_angstrom": 2.096}, "La": {"number": 3.421, "median_distance_angstrom": 2.463}, "Ta": {"number": 0.311, "median_distance_angstrom": 1.977}}, "Ta": {"O": {"number": 5.524, "median_distance_angstrom": 1.977}}}, "spectrum": {"note": "Near and below the gap it includes the defect states that so fast a quench leaves.", "photon_energy_ev": [4.0, 4.5, 5.0, 5.5, 6.0, 6.5, 7.0, 7.5, 8.0], "epsilon_2": [0.0, 0.0, 0.049, 0.427, 1.54, 3.231, 4.974, 5.405, 4.786]}, "notes_on_the_results": {"remarks": ["2 of the 6 melts showed Bragg peaks at first, and ended amorphous only when cooled again, faster.", "HSE06's highest filled and lowest empty levels at Γ, which may be a defect's, lie 4.80, 4.70, 4.67, 4.77 eV apart in the cells. It puts the six levels on each side of the gap 1.06 eV further apart, on average, than r²SCAN does.", "Tauc's line is fitted to the cells' mean r²SCAN spectrum of independent electrons, raised by that much, where α is 30,000 to 200,000 cm⁻¹. α first reaches 10,000 cm⁻¹ at 5.10 eV and 100,000 cm⁻¹ at 5.80 eV.", "The cells' own indices are 2.113, 2.049, 2.056, 2.101, and those cells' mean density is 6.588 g/cm³."]}, "run_times": ["melt and quench on the learned potential PET-MAD-S 1.6 (with VASP's single points, to correct its pressure), 6 runs (99 to 102 atoms): 8,714 to 13,717 s each on 4 vCPUs (AMD EPYC).", "r²SCAN+rVV10 relaxation in VASP, 6 runs (99 to 102 atoms): 1,075 to 5,423 s each on 16 vCPUs (AMD EPYC, Intel Xeon).", "r²SCAN response to a field in VASP, 4 runs (99 to 102 atoms): 2,634 to 5,373 s each on 16 vCPUs (AMD EPYC, Intel Xeon).", "r²SCAN+rVV10 force constants in VASP, 4 runs (99 to 102 atoms): 1,375 to 2,085 s each on 16 vCPUs (AMD EPYC, Intel Xeon).", "r²SCAN+rVV10 elastic constants in VASP, 6 runs (99 to 102 atoms): 2,200 to 9,377 s each on 16 vCPUs (AMD EPYC, Intel Xeon).", "HSE06 levels in VASP, 4 runs (99 to 102 atoms): 297 to 627 s each on 16 vCPUs (AMD EPYC, Intel Xeon).", "r²SCAN optical spectrum in VASP, 4 runs (99 to 102 atoms): 966 to 1,957 s each on 16 vCPUs (AMD EPYC, Intel Xeon)."]}